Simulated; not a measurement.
{"material": "amorphous SiO₂/largely crystalline HfO₂ with an oxide layer of 75% C and 25% Al", "family": "dipole layers between amorphous silica and largely crystalline hafnia", "design": {"dopant": "C", "codopant": "Al", "share": 25}, "added_cations_1e14_per_cm2": {"Al": 1.81, "C": 5.44}, "method": "Learned potentials made this structure. NEP89 quenched the two films, and PET-MAD relaxed them, and then, with every mass set to 25 u, melted the middle of the stack at 5000 K, held it at 3200 K for 4.5 ps, cooled it to 1400 K in 9 ps and then to 100 K, and relaxed it. r²SCAN at 500 eV (PAW, Γ point, dipole correction) then relaxed it for up to 12 steps, towards 0.12 eV/Å. Atoms tagged 0 stayed where the potentials put them, and those tagged 2 moved as one body. The undoped stacks' and crystalline oxides' values were calculated beforehand in the DFT code, with the same PAW files. A threshold shift is the vacuum step of a blank, which is the same stack with a layer of HfO₂, less this stack's. In trials with C alone, no chain of bonds joined the silica to the hafnia in 12 of 16 cells. The shift of such a cell is that of two separate faces with the oxide between them, and not of a bonded gate stack. About half of the carbon was free CO₂.", "check_against_measurements": "This method missed its check: for six elements, differences between mean shifts were 0.32 V off, where 0.25 was allowed and predicting no change gives 0.44. That supports a large change's direction, and not its size. The other quantities are unchecked. Measured with Al alone, in other stacks: +40 mV for each 10¹⁴/cm² (Suarez-Segovia et al., IEEE Electron Device Letters), and +0.12 V for 0.56 nm of its oxide (Zheng et al., IEEE Transactions on Electron Devices, 2022). No measured shift was compared for C.", "limits": "There is no silicon channel, gate metal or fixed charge, and the layer was put at the interface by hand. The potentials have no explicit long-range electrostatics. PET-MAD's energies favour large dipoles more than r²SCAN's do, so it probably exaggerates differences between layers. The slab's free faces can set its gap. The melt's height is fixed by an assumed volume for each oxide, which the added thickness mostly repeats.", "note": "This is one small glass. Its step scatters from glass to glass by 0.6 to 1.2 V, depending on the layer, so only the mean of many is a prediction. A state's shares are as the DFT code divides it among the atoms, and another division would give other shares.", "zero_of_the_shifts": "The blank only adds HfO₂ to HfO₂, which should shift nothing, yet its vacuum step lies 0.26 ± 0.05 V from that of the stack with no layer, for an unknown cause. So the zero of these shifts is unsure by about that much, and those from the blank were mostly more negative than the measured ones.", "threshold_shift_of_all_cells_V": {"mean": -0.354, "standard_error": 0.119, "cells": 121, "mean_from_the_stack_with_no_layer": -0.088}, "r2SCAN": {"vacuum_step_hafnia_less_silica_eV": -2.275, "slab_gap_eV": 3.719, "highest_filled_state_shares": {"O": 0.96, "Si": 0.03, "Hf": 0.0, "C": 0.0, "Al": 0.01}, "lowest_empty_state_shares": {"O": 0.39, "Si": 0.0, "Hf": 0.6, "C": 0.01, "Al": 0.0}, "threshold_shift_V": 0.656, "largest_force_left_eV_per_angstrom": 0.562, "dopants": {"Al": {"effective_coordination_number": 3.93, "oxygen_bond_angstrom": 1.749, "share_of_its_oxygens_on_Si": 0.25, "share_of_its_oxygens_on_Hf": 0.38}, "C": {"effective_coordination_number": 2.33, "oxygen_bond_angstrom": 1.201, "share_of_its_oxygens_on_Si": 0.0, "share_of_its_oxygens_on_Hf": 0.36}}, "Si_O_Si_bridges": 47, "oxygens_on_one_Si": 2, "O_O_bonds": 0}, "structure_from_the_learned_potentials": {"cell_angstrom": [10.5, 10.5, 30.0], "elements": "O O O O O O Si Si O Si Si O Si Si O O O Si O O O O O Si O Si O O O O O O Si O O Si Si Si O Si O O O O Si O O O Si O O Si Si Si O Si O O O Si O Si O O O Si O O O Si O O O Hf O Hf O O Hf O O O O O Hf Hf O O O O O O Hf O Hf O O O O Hf O O O O O O Hf Hf Hf Hf O O Hf O O O Hf Hf O O O Hf O O O Hf Hf Hf O Hf O O O Hf Hf O O Hf O O O O O Hf O C C C O C O O O O O O C Al Al O O O O O C O O", "tags": "01001011010111000000111110000110010111011001010100001110001000111111111121122112221212221211211211112221111212112222212221212222212112111211211111111111111111111111111", "positions_angstrom": [[6.141, 8.973, 7.419], [10.247, 3.689, 11.978], [9.391, 1.949, 9.178], [10.166, 5.298, 6.372], [1.077, 7.667, 9.892], [6.963, 2.756, 8.531], [8.337, 3.192, 9.265], [0.628, 9.909, 12.808], [1.742, 6.793, 5.6], [4.511, 8.721, 10.616], [8.683, 5.002, 6.979], [8.029, 7.781, 12.17], [8.66, 3.568, 12.221], [3.34, 9.719, 13.438], [5.403, 3.307, 6.573], [3.148, 7.397, 7.777], [1.824, 9.548, 8.102], [3.17, 6.574, 6.373], [3.683, 3.306, 8.551], [4.172, 9.455, 9.168], [6.007, 9.136, 11.085], [8.326, 2.221, 13.094], [9.527, 6.358, 10.854], [3.402, 3.466, 10.127], [4.471, 7.112, 10.34], [0.199, 6.823, 6.123], [8.494, 9.266, 6.695], [4.538, 7.1, 5.644], [6.724, 8.22, 5.123], [3.406, 2.017, 10.867], [2.097, 3.185, 12.755], [7.877, 6.436, 6.757], [0.592, 8.653, 8.689], [1.906, 4.088, 10.348], [10.077, 9.801, 9.172], [9.03, 0.421, 9.631], [0.42, 7.108, 11.267], [6.751, 8.724, 12.479], [7.638, 0.006, 8.933], [8.075, 6.277, 11.589], [4.127, 9.104, 14.687], [3.407, 5.007, 6.624], [8.854, 4.558, 8.552], [1.245, 5.906, 12.061], [5.357, 8.448, 6.062], [8.124, 5.042, 12.699], [4.016, 9.436, 6.404], [3.512, 0.854, 13.257], [8.147, 7.855, 5.913], [7.968, 3.675, 6.293], [6.979, 1.038, 6.585], [7.304, 10.127, 7.406], [2.557, 1.676, 12.222], [5.308, 5.758, 10.048], [7.25, 10.152, 13.14], [4.506, 4.257, 7.54], [0.11, 7.644, 7.525], [5.345, 5.358, 8.453], [5.833, 7.735, 13.338], [3.329, 9.028, 7.852], [9.567, 7.525, 5.145], [6.842, 2.643, 6.921], [7.933, 3.377, 10.797], [1.288, 0.653, 11.919], [3.555, 9.089, 11.913], [8.508, 0.616, 12.784], [4.531, 4.489, 10.742], [1.775, 9.519, 13.876], [6.823, 5.982, 10.592], [1.242, 4.272, 11.824], [9.823, 0.033, 13.556], [8.836, 0.421, 11.216], [10.365, 3.715, 24.875], [6.704, 9.563, 19.51], [8.402, 5.592, 19.232], [10.363, 10.405, 23.35], [5.114, 9.287, 23.062], [10.356, 2.699, 20.899], [5.13, 6.944, 20.838], [5.113, 6.565, 22.863], [5.114, 4.035, 23.053], [6.861, 3.716, 24.872], [3.386, 0.213, 21.227], [8.613, 9.29, 23.057], [5.086, 1.687, 20.754], [6.863, 5.154, 23.343], [10.366, 6.521, 24.815], [10.361, 1.272, 24.826], [8.613, 0.008, 19.379], [1.612, 9.285, 23.058], [10.294, 5.446, 21.126], [3.311, 2.747, 20.947], [1.612, 7.813, 24.446], [5.1, 3.266, 19.212], [3.229, 4.182, 19.428], [8.614, 4.04, 23.061], [10.409, 8.068, 21.171], [3.366, 8.012, 21.144], [10.194, 5.109, 17.543], [8.641, 1.578, 20.718], [5.121, 1.314, 22.866], [8.613, 6.568, 22.86], [3.36, 8.961, 24.877], [9.45, 7.777, 18.925], [1.633, 5.479, 19.396], [3.99, 5.569, 17.937], [6.939, 4.129, 19.485], [1.613, 2.566, 24.451], [8.763, 6.889, 20.764], [5.113, 7.814, 24.449], [3.609, 5.464, 21.031], [8.592, 3.004, 19.13], [10.366, 5.152, 23.343], [3.364, 6.519, 24.819], [1.618, 6.562, 22.861], [10.362, 8.963, 24.874], [3.363, 10.4, 23.348], [10.474, 9.44, 19.596], [6.863, 6.522, 24.818], [6.864, 8.964, 24.875], [8.614, 1.32, 22.866], [3.345, 9.444, 19.636], [1.615, 4.033, 23.057], [8.264, 7.22, 16.476], [3.365, 3.713, 24.874], [3.364, 5.151, 23.344], [8.612, 7.818, 24.445], [5.115, 2.568, 24.448], [3.366, 1.271, 24.818], [10.429, 4.218, 19.298], [1.609, 1.313, 22.868], [6.783, 0.209, 21.219], [6.88, 2.7, 20.97], [6.864, 10.406, 23.35], [1.575, 1.63, 20.727], [10.39, 0.206, 21.226], [7.025, 8.003, 20.798], [8.614, 2.567, 24.452], [10.371, 9.997, 17.184], [5.062, 0.3, 19.244], [6.868, 1.273, 24.826], [6.292, 1.463, 16.656], [3.162, 9.145, 17.283], [1.617, 6.884, 20.778], [4.414, 5.307, 13.754], [2.439, 8.386, 16.758], [4.943, 4.28, 13.858], [5.134, 1.517, 16.6], [5.027, 6.65, 16.287], [5.085, 5.889, 17.341], [5.468, 3.255, 13.982], [1.627, 0.223, 19.287], [5.027, 8.234, 19.27], [3.978, 1.584, 16.572], [6.806, 8.642, 15.624], [1.722, 7.644, 16.261], [7.464, 8.218, 16.618], [5.337, 7.894, 14.972], [9.143, 6.433, 17.802], [10.12, 1.616, 16.281], [7.32, 8.804, 17.729], [6.206, 5.485, 17.811], [1.677, 8.254, 19.283], [0.251, 8.49, 12.113], [10.245, 0.566, 16.724], [1.602, 2.999, 19.049], [6.644, 5.426, 21.082]]}, "structure_after_r2SCAN": {"cell_angstrom": [10.5, 10.5, 30.0], "elements": "O O O O O O Si Si O Si Si O Si Si O O O Si O O O O O Si O Si O O O O O O Si O O Si Si Si O Si O O O O Si O O O Si O O Si Si Si O Si O O O Si O Si O O O Si O O O Si O O O Hf O Hf O O Hf O O O O O Hf Hf O O O O O O Hf O Hf O O O O Hf O O O O O O Hf Hf Hf Hf O O Hf O O O Hf Hf O O O Hf O O O Hf Hf Hf O Hf O O O Hf Hf O O Hf O O O O O Hf O C C C O C O O O O O O C Al Al O O O O O C O O", "tags": "01001011010111000000111110000110010111011001010100001110001000111111111121122112221212221211211211112221111212112222212221212222212112111211211111111111111111111111111", "positions_angstrom": [[6.141, 8.973, 7.419], [10.179, 3.761, 11.812], [9.391, 1.949, 9.178], [10.166, 5.298, 6.372], [1.086, 7.695, 9.902], [6.963, 2.756, 8.531], [8.332, 3.192, 9.26], [0.543, 10.007, 12.764], [1.742, 6.793, 5.6], [4.478, 8.76, 10.642], [8.683, 5.002, 6.979], [7.94, 7.82, 12.253], [8.614, 3.651, 12.165], [3.243, 9.909, 13.398], [5.403, 3.307, 6.573], [3.148, 7.397, 7.777], [1.824, 9.548, 8.102], [3.17, 6.574, 6.373], [3.683, 3.306, 8.551], [4.172, 9.455, 9.168], [5.958, 9.133, 11.187], [8.318, 2.329, 13.079], [9.432, 6.508, 10.792], [3.344, 3.547, 10.101], [4.423, 7.15, 10.369], [0.199, 6.823, 6.123], [8.494, 9.266, 6.695], [4.538, 7.1, 5.644], [6.724, 8.22, 5.123], [3.276, 2.102, 10.824], [1.981, 3.313, 12.708], [7.877, 6.436, 6.757], [0.592, 8.653, 8.689], [1.873, 4.234, 10.294], [10.077, 9.801, 9.172], [9.032, 0.424, 9.626], [0.335, 7.207, 11.25], [6.741, 8.844, 12.585], [7.638, 0.006, 8.933], [8.016, 6.364, 11.578], [4.016, 9.531, 14.722], [3.407, 5.007, 6.624], [8.854, 4.558, 8.552], [1.116, 5.998, 12.055], [5.357, 8.448, 6.062], [8.116, 5.121, 12.664], [4.016, 9.436, 6.404], [3.372, 1.035, 13.208], [8.147, 7.855, 5.913], [7.968, 3.675, 6.293], [6.979, 1.038, 6.585], [7.304, 10.127, 7.406], [2.415, 1.806, 12.166], [5.262, 5.799, 10.04], [7.221, 10.309, 13.149], [4.506, 4.257, 7.54], [0.11, 7.644, 7.525], [5.345, 5.358, 8.453], [5.964, 8.058, 13.73], [3.329, 9.028, 7.852], [9.567, 7.525, 5.145], [6.842, 2.643, 6.921], [7.858, 3.405, 10.77], [1.168, 0.762, 11.866], [3.524, 9.198, 11.92], [8.49, 0.731, 12.765], [4.474, 4.548, 10.744], [1.698, 9.612, 13.803], [6.763, 6.05, 10.6], [1.158, 4.388, 11.749], [9.778, 0.144, 13.565], [8.816, 0.451, 11.211], [10.454, 5.467, 25.251], [6.8, 11.259, 19.801], [8.486, 7.283, 19.634], [10.452, 12.158, 23.726], [5.202, 11.039, 23.439], [10.431, 4.41, 21.306], [5.227, 8.666, 21.204], [5.202, 8.317, 23.239], [5.203, 5.788, 23.429], [6.95, 5.468, 25.249], [3.479, 1.915, 21.588], [8.702, 11.043, 23.433], [5.18, 3.365, 21.137], [6.952, 6.906, 23.72], [10.455, 8.274, 25.191], [10.45, 3.024, 25.203], [8.708, 1.704, 19.716], [1.701, 11.038, 23.434], [10.372, 7.178, 21.517], [3.377, 4.43, 21.378], [1.701, 9.565, 24.823], [5.192, 4.917, 19.681], [3.289, 5.823, 19.873], [8.703, 5.793, 23.437], [10.498, 9.792, 21.513], [3.47, 9.738, 21.5], [10.269, 6.802, 17.949], [8.726, 3.266, 21.09], [5.21, 3.067, 23.242], [8.702, 8.32, 23.237], [3.449, 10.714, 25.253], [9.497, 9.486, 19.27], [1.72, 7.15, 19.826], [4.007, 7.01, 18.304], [7.033, 5.804, 19.949], [1.702, 4.319, 24.828], [8.846, 8.607, 21.14], [5.202, 9.567, 24.826], [3.719, 7.186, 21.406], [8.669, 4.685, 19.531], [10.454, 6.904, 23.72], [3.453, 8.271, 25.195], [1.707, 8.315, 23.237], [10.45, 10.715, 25.25], [3.452, 12.152, 23.725], [10.559, 11.138, 19.936], [6.952, 8.274, 25.194], [6.953, 10.716, 25.252], [8.703, 3.072, 23.242], [3.439, 11.15, 19.98], [1.704, 5.786, 23.433], [8.161, 8.788, 16.91], [3.454, 5.465, 25.25], [3.453, 6.904, 23.72], [8.701, 9.57, 24.822], [5.204, 4.32, 24.824], [3.455, 3.023, 25.194], [10.505, 5.923, 19.696], [1.698, 3.066, 23.245], [6.872, 1.908, 21.556], [6.982, 4.396, 21.418], [6.952, 12.158, 23.727], [1.643, 3.32, 21.103], [10.471, 1.915, 21.584], [7.117, 9.725, 21.119], [8.703, 4.32, 24.828], [10.53, 11.576, 17.503], [5.153, 1.994, 19.597], [6.957, 3.025, 25.202], [6.409, 3.348, 17.142], [3.323, 10.835, 17.539], [1.714, 8.609, 21.145], [3.712, 5.857, 13.862], [2.61, 9.992, 17.125], [4.415, 4.939, 13.964], [5.26, 3.502, 17.096], [5.148, 7.452, 16.471], [5.13, 7.17, 17.716], [5.12, 4.024, 14.085], [1.715, 1.917, 19.649], [5.114, 9.918, 19.606], [4.112, 3.678, 17.055], [6.387, 9.869, 16.088], [1.898, 9.182, 16.74], [7.29, 9.745, 16.978], [5.399, 8.664, 15.207], [9.199, 8.118, 18.179], [10.175, 3.032, 16.294], [7.342, 10.59, 17.93], [6.225, 7.06, 18.389], [1.778, 9.943, 19.627], [0.138, 8.602, 12.061], [10.347, 2.067, 16.896], [1.664, 4.672, 19.449], [6.758, 7.158, 21.505]]}, "run_times": ["melt and quench of 2 cells with the learned potential PET-MAD, 64 runs (167 atoms): 2,160 to 5,905 s each on 4 vCPUs (AMD EPYC, Intel Xeon).", "r²SCAN relaxation, 125 runs (167 atoms): 148 to 845 s each on 16 vCPUs (AMD EPYC, Intel Xeon).", "HSE06 single point, 4 runs (167 atoms): 375 to 515 s each on 16 vCPUs (AMD EPYC)."]}